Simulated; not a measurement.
{"formula": "SrLaAgTe3", "space_group": "Pnma", "property": "Bader charges", "method": {"name": "r²SCAN+rVV10, with Bader's analysis of the density", "program": "our DFT code", "known_error": "In our tests on over 100 crystals, our DFT code's and VASP's mean charges of an element differed by 0.01 e in the median, and by about 0.3 e at most, in perchlorates, where our DFT code's match a calculation with all the electrons."}, "notes": ["Sites are numbered by element in the order of the structure's list, and are given only where an element's atoms differ by 0.05 e or more.", "A Bader charge is not an oxidation state: in a salt it's usually smaller, and in an alloy it also counts how the atoms share the space.", "Our own script averages the atoms' charges, and gives any maximum of the density on a bond between two like atoms of a non-metal or metalloid to those atoms.", "The values leave out spin–orbit coupling.", "The remaining notes are on the crystal's structure and ground state.", "r²SCAN+rVV10 puts Cu's and Ag's filled d levels too high, so such a compound's gap is typically 0.6 to 1.1 eV too narrow, and can close.", "With spin–orbit coupling a gap in r²SCAN+rVV10 is usually too narrow, so it needn't be nearer the real one than the gap without."], "caution": "The crystal's structure or ground state is in some doubt; see the notes after the results.", "values": {"mean_charges_e": {"Ag": -0.02, "Sr": 1.51, "La": 1.73, "Te": -1.07}, "charges_of_unlike_sites_e": {"Te1": -1.14, "Te2": -1.02, "Te3": -1.06}, "mean_basin_volumes_Å3": {"Ag": 23.0, "Sr": 21.1, "La": 23.0, "Te": 43.1}}, "structure": {"cell": {"a": 11.794, "b": 4.508, "c": 14.778}, "sites": [["Ag", "4c", 0.2365, 0.25, 0.2249], ["Sr", "4c", 0.2761, 0.25, 0.5066], ["La", "4c", 0.0185, 0.25, 0.7431], ["Te", "4c", 0.0477, 0.25, 0.1086], ["Te", "4c", 0.2647, 0.25, 0.8408], ["Te", "4c", 0.4127, 0.25, 0.0992]], "relaxed_in": "r²SCAN+rVV10", "starting_structure": "a calculated one from the Open Quantum Materials Database"}, "ground_state": {"method": "r²SCAN+rVV10", "program": "our DFT code", "energy_above_hull_meV_per_atom": 14, "magnetic_order": "none"}, "notes_on_the_results": {"notes": ["The remaining notes are on the crystal's structure and ground state.", "The ground state's band edges weren't searched for again with spin–orbit coupling, so its gap with that may be too wide."]}, "run_times": {"this_property": ["Our DFT code, r²SCAN+rVV10 single point with Bader charges (24 atoms, 60 k-points): 56 s on 16 vCPUs (Intel Xeon)."]}}